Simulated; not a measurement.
{"formula": "CuNiV4O12", "space_group": "C2", "property": "piezoelectric response", "method": {"name": "r²SCAN+U (U = 2.4 eV on Ni and 1 eV on V), from the Berry phases and stresses of strained cells, the Born charges and the vibrations at Γ, at 0 K, with those charges from Berry phases, and with the electronic permittivity in HSE06, in its magnetic order", "program": "dft", "known_error": "In our tests of r²SCAN on three crystals like wurtzite, d₃₃ was 2 to 20% from the measured one, and a soft crystal's coefficients, or those whose electrons' and atoms' parts largely cancel, can be much further off; none of those tests was on a magnet."}, "notes": ["Perturbation theory here doesn't take r²SCAN with spin, so the electronic permittivity, on which k² and g rest in part, is HSE06's. In our tests HSE06's electronic permittivity was 5% below the measured one in MnO, and 7 to 25% below PBEsol+U's in four oxides.", "The coefficients are the independent ones of one domain, in Voigt's notation, with x along a and y in the plane of a and b. e is for a held strain, and d for a free crystal. Both change sign in the inverted crystal.", "The remaining notes are on the crystal's structure and ground state.", "r²SCAN binds monovalent Cu in oxides too weakly against divalent Cu and the metal, by about 0.1 eV for each Cu atom in our test against measurement. So it makes Cu₂O unstable against CuO and Cu, though the real one is stable.", "r²SCAN+U can choose the wrong magnetic order, or give one to a crystal that really has none."], "caution": "The crystal's structure or ground state is in some doubt; see the notes after the results.", "structure": {"cell": {"a": 9.76, "b": 8.753, "c": 5.822, "beta": 109.39}, "sites": [["Cu", "2a", 0, -0.0021, 0], ["Ni", "2b", 0, 0.8363, 0.5], ["V", "4c", 0.1996, 0.5063, 0.4835], ["V", "4c", 0.205, 0.3229, 0.9915], ["O", "4c", 0.1103, 0.8376, 0.8924], ["O", "4c", 0.1203, 0.003, 0.4215], ["O", "4c", 0.1353, 0.4249, 0.1873], ["O", "4c", 0.1418, 0.4008, 0.6975], ["O", "4c", 0.1438, 0.6842, 0.4718], ["O", "4c", 0.1474, 0.1444, 0.9829]], "relaxed_in": "r²SCAN+U (U = 2.4 eV on Ni and 1 eV on V)", "starting_structure": "a calculated one from the Materials Project"}, "values": {"largest_longitudinal_e_C_per_m2": 0.14, "largest_longitudinal_d_pC_per_N": 1.5, "largest_shear_d_pC_per_N": 4.9, "size_of_hydrostatic_d_pC_per_N": 0.6, "largest_longitudinal_g_mV_m_per_N": 19.3, "largest_thickness_coupling_k2_percent": 0.2, "largest_shear_thickness_coupling_k2_percent": 0.6, "largest_clamped_film_e31f_C_per_m2": 0.23, "largest_harvesting_figure_GPa": 0.5, "e_C_per_m2": {"e14": -0.03, "e16": 0.0, "e21": -0.02, "e22": 0.09, "e23": 0.05, "e25": -0.03, "e34": 0.0, "e36": -0.22}, "d_pC_per_N": {"d14": -1.2, "d16": -0.2, "d21": -0.8, "d22": 1.1, "d23": 0.4, "d25": -0.6, "d34": -1.4, "d36": -4.9}, "elastic_constants_GPa": {"C11": 137, "C12": 59.5, "C13": 52.2, "C22": 103, "C23": 46.8, "C33": 117, "C44": 29.9, "C55": 34.9, "C66": 47.9, "C15": -6.9, "C25": -9.9, "C35": -6.4, "C46": -8.1}}, "ground_state": {"method": "r²SCAN+U", "program": "dft", "energy_above_hull_meV_per_atom": 10, "magnetic_order": "ferromagnetic", "kind_of_order_is_decided_in_this_method": false}, "notes_on_the_results": {"notes": ["The longitudinal e is largest in size along (x, y, z) = (−0.48, 0.68, 0.55), at +0.14 C/m². Of that, +0.04 comes from the electrons with the atoms held, and +0.10 from the atoms' shifts, to which the vibration at 667 cm⁻¹ (78% O and 22% V, by kinetic energy) gives +0.22.", "A plate's most nearly longitudinal thickness vibration has a coupling k² of up to 0.2%, with the plate's normal along (x, y, z) = (−0.35, 0.80, 0.49). Along it, the static permittivity with the cell held is 8.7, and the stiffness against stretching is 128 GPa. A shear thickness vibration's k² is up to 0.6%, with the normal along (x, y, z) = (0.70, 0.00, 0.72). Its motion is along (x, y, z) = (0.00, 1.00, 0.00), with an e of 0.13 C/m² in size and a stiffness at zero field of 30.6 GPa. The static permittivity along that normal is 9.8.", "In a film that its substrate holds in the plane, the transverse coefficient e₃₁,f, which is the charge on its faces for a stretch in the plane, is up to 0.23 C/m² in size, with the film's normal along (x, y, z) = (0.21, 0.16, 0.96). With that normal, e₃₁,f is +0.23 C/m² for a stretch along (x, y, z) = (−0.69, 0.72, 0.03), against −0.18 for one across that. Of the +0.23, +0.02 comes from the electrons with the atoms held, and +0.21 from the atoms' shifts. The harvesting figure e₃₁,f²/ε is up to 0.50 GPa, with the normal along (x, y, z) = (0.37, 0.32, 0.87), where e₃₁,f is 0.22 C/m² in size and the film's relative permittivity is 11.1.", "In size, the largest longitudinal d is 1.5 pC/N, along (x, y, z) = (0.60, 0.52, 0.61). The largest voltage coefficient g of a plate with electrodes on its faces, which is d over the free crystal's permittivity, both along its normal, is 19.3 mV m/N, along (x, y, z) = (0.66, 0.54, 0.53). The largest shear coefficient of any cut is 4.9 pC/N in size, with the field along (x, y, z) = (−0.10, 0.00, 0.99), and the shear in the plane normal to the field. The hydrostatic coefficient, which is the polarisation that an equal pressure on all sides gives, is 0.6 pC/N in size. For a field along the polar axis, in whichever sense gives the larger result, the least of the three principal strain coefficients is −0.9 pC/N.", "For comparison, the crystal was relaxed again and calculated wholly in PBEsol, with a U of 7 eV on Cu, 6.2 eV on Ni and 2.4 eV on V. Its volume there is 0.8% larger. Its gap on the k-mesh is then 1.70 eV. That gives a largest longitudinal e of 0.13 C/m² and d of 2.0 pC/N. That relaxation, and any run in PBEsol with phonons or Berry phases, count in this record's times, but not in its values.", "The remaining notes are on the crystal's structure and ground state.", "The magnetic order is undecided, since the lowest states are too close to rank with confidence.", "The crystal has moments on Cu, which has no U, and in our tests on such compounds the gap in r²SCAN+U was typically a third of HSE06's."]}, "run_times": {"this_property": ["r²SCAN+U finite-difference Γ-point phonons with their ground state (18 atoms, 96 k-points, spin-polarised): 12 min on 16 vCPUs (AMD EPYC 9R45).", "r²SCAN+U single point with Berry-phase polarisation, 35 runs (18 atoms, spin-polarised): from 28 s (150 k-points) to 2.7 min (252 k-points) on 16 vCPUs, summing to 47 min.", "r²SCAN+U single point with Berry-phase polarisation, 22 runs (18 atoms, 252 k-points, spin-polarised): 3.1 to 15 min each on 4 vCPUs, summing to 3.0 h.", "r²SCAN+U single point with Berry-phase polarisation, 7 runs (18 atoms, 252 k-points, spin-polarised): 6 to 7 s each on one H100 GPU, summing to 48 s.", "HSE06 single point (18 atoms, 36 k-points, spin-polarised): 69 s on 16 vCPUs (AMD EPYC).", "HSE06 DFPT permittivity and Born charges with their ground state (18 atoms, 36 k-points, further k-points of its own for the field's response, spin-polarised): 5.8 min on 32 vCPUs (AMD EPYC).", "PBEsol+U single point, 5 runs (18 atoms, spin-polarised): from 18 s (30 k-points, light settings) to 56 s (168 k-points) on 4 vCPUs (Intel Xeon), summing to 2.6 min.", "PBEsol+U search for the lowest filling of the orbitals, 2 runs (18 atoms, 12 k-points, spin-polarised, light settings): 7 to 74 s each on 4 vCPUs.", "PBEsol+U relaxation (18 atoms, 45 k-points, spin-polarised, 6 steps): 37 s on 4 vCPUs (AMD EPYC 9R45).", "PBEsol+U single point with band energies, 2 runs (18 atoms, 168 k-points, spin-polarised): 48 s (bands at 29 k-points) and 3.3 min (bands at 108 k-points) on 4 vCPUs.", "PBEsol+U DFPT Γ-point phonons, permittivity and Born charges with their ground state (18 atoms, 60 k-points, further k-points of its own for the field's response, spin-polarised): 2.4 min on 16 vCPUs (AMD EPYC).", "PBEsol+U single point with Berry-phase polarisation, 9 runs (18 atoms, 150 k-points, spin-polarised): 15 to 51 s each on 16 vCPUs, summing to 4.2 min.", "Together these used 33 vCPU-hours and 48 s of an H100."]}}